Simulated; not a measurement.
{"material": "amorphous SiO₂/largely crystalline HfO₂ with an oxide layer of 75% Tb and 25% Y", "family": "dipole layers between amorphous silica and largely crystalline hafnia", "design": {"dopant": "Tb", "codopant": "Y", "share": 25}, "added_cations_1e14_per_cm2": {"Tb": 5.44, "Y": 1.81}, "method": "Learned potentials made this structure. NEP89 quenched the two films, and PET-MAD relaxed them, and then, with every mass set to 25 u, melted the middle of the stack at 5000 K, held it at 3200 K for 4.5 ps, cooled it to 1400 K in 9 ps and then to 100 K, and relaxed it. r²SCAN in our DFT code at 500 eV (PAW, Γ point, dipole correction) then relaxed it for up to 12 steps, towards 0.12 eV/Å. Atoms tagged 0 stayed where the potentials put them, and those tagged 2 moved as one body. The undoped stacks' and crystalline oxides' values were calculated beforehand in our DFT code, with the same PAW files. A threshold shift is the vacuum step of a blank, which is the same stack with a layer of HfO₂, less this stack's. The learned potential is poor for open 4f shells, so it melted Y in place of Tb, and only the DFT relaxation tells the two apart. There Tb is trivalent, with its 4f electrons held in the core, so their levels are left out of the gap.", "check_against_measurements": "This method missed its check: for six elements, differences between mean shifts were 0.32 V off, where 0.25 was allowed and predicting no change gives 0.44. That supports a large change's direction, and not its size. The other quantities are unchecked. No measured shift was compared for Tb. Measured with Y alone, in other stacks: −0.14 V for 0.1 nm of its oxide, and −0.22 V for 0.7 nm (Zheng et al., IEEE Transactions on Electron Devices, 2022).", "limits": "There is no silicon channel, gate metal or fixed charge, and the layer was put at the interface by hand. The potentials have no explicit long-range electrostatics. PET-MAD's energies favour large dipoles more than r²SCAN's do, so it probably exaggerates differences between layers. The slab's free faces can set its gap. The melt's height is fixed by an assumed volume for each oxide, which the added thickness mostly repeats.", "note": "This is one small glass. Its step scatters from glass to glass by 0.6 to 1.2 V, depending on the layer, so only the mean of many is a prediction. A state's shares are as our DFT code divides it among the atoms, and another division would give other shares.", "caution": "Some of these results are doubtful; see the notes after them.", "zero_of_the_shifts": "The blank only adds HfO₂ to HfO₂, which should shift nothing, yet its vacuum step lies 0.26 ± 0.05 V from that of the stack with no layer, for an unknown cause. So the zero of these shifts is unsure by about that much, and those from the blank were mostly more negative than the measured ones.", "threshold_shift_of_all_cells_V": {"mean": -0.45, "standard_error": 0.07, "cells": 126, "mean_from_the_stack_with_no_layer": -0.193}, "r2SCAN": {"vacuum_step_hafnia_less_silica_eV": -0.917, "slab_gap_eV": 4.431, "highest_filled_state_shares": {"O": 0.95, "Si": 0.01, "Hf": 0.02, "Tb": 0.02, "Y": 0.0}, "lowest_empty_state_shares": {"O": 0.41, "Si": 0.0, "Hf": 0.58, "Tb": 0.0, "Y": 0.0}, "threshold_shift_V": -0.908, "largest_force_left_eV_per_angstrom": 0.049, "dopants": {"Tb": {"effective_coordination_number": 4.99, "oxygen_bond_angstrom": 2.254, "share_of_its_oxygens_on_Si": 0.5, "share_of_its_oxygens_on_Hf": 0.46}, "Y": {"effective_coordination_number": 4.74, "oxygen_bond_angstrom": 2.207, "share_of_its_oxygens_on_Si": 0.6, "share_of_its_oxygens_on_Hf": 0.4}}, "Si_O_Si_bridges": 38, "oxygens_on_one_Si": 20, "O_O_bonds": 0}, "structure_from_the_learned_potentials": {"cell_angstrom": [10.5, 10.5, 29.0], "elements": "O Si O O O O O O Si Si O O O Si O O O Si O O Si O O O Si Si O Si Si Si Si O O O O O O Si Si O Si O Si O O O O O Si Si O O O Si O O O Si O O Si O Si O O Si Si O O O O O Hf O O O Hf O O O O O O O O O Hf O Hf O O O O O O O Hf O O O O O Hf O Hf O O O Hf O Hf Hf Hf O O O Hf O Hf Hf O O O Hf Hf O Hf O Hf O O Hf O O O Hf O Hf Hf Hf O Hf O O O O Tb O O O O Tb O Tb Tb O Y Y O O Tb O Tb O", "tags": "11000011000111110101000110110001100010001001010111000100100101010110100021211122221122221212212211122111121222221212111121122122212211111212211111111111111111111111", "positions_angstrom": [[0.296, 4.706, 12.039], [0.716, 1.251, 9.385], [7.84, 9.416, 5.716], [8.157, 5.403, 7.505], [1.144, 0.239, 5.963], [3.814, 4.537, 5.703], [7.437, 8.815, 9.935], [9.517, 2.646, 14.946], [5.002, 1.686, 6.238], [2.759, 5.348, 6.666], [5.724, 2.92, 5.492], [7.287, 2.479, 16.561], [6.766, 0.962, 9.795], [7.955, 2.578, 15.05], [8.736, 3.132, 11.929], [5.112, 1.082, 12.466], [7.448, 3.324, 9.014], [9.96, 3.75, 11.063], [1.737, 1.59, 8.085], [3.213, 9.689, 12.236], [8.158, 5.497, 5.878], [0.932, 2.723, 5.765], [3.029, 6.828, 6.084], [9.311, 4.802, 9.935], [8.533, 8.728, 11.138], [9.995, 9.21, 8.768], [9.905, 8.616, 10.265], [1.83, 0.054, 12.1], [6.322, 9.556, 6.282], [4.019, 7.942, 6.7], [8.679, 4.283, 8.555], [6.282, 4.38, 12.122], [5.108, 5.632, 10.106], [1.177, 5.092, 6.565], [6.14, 9.698, 7.9], [0.122, 8.522, 5.72], [0.751, 9.594, 12.836], [4.744, 5.787, 8.562], [5.435, 4.437, 5.947], [9.903, 0.354, 8.818], [4.799, 9.97, 12.205], [5.652, 0.36, 5.622], [0.051, 3.935, 6.342], [5.127, 9.671, 10.588], [9.838, 3.474, 7.737], [5.142, 3.015, 10.175], [8.956, 8.503, 7.756], [1.474, 0.344, 10.509], [0.865, 8.68, 14.222], [6.17, 2.354, 9.116], [4.578, 7.365, 8.136], [5.369, 8.294, 5.868], [9.338, 4.465, 5.389], [7.797, 5.895, 19.008], [8.583, 6.984, 5.478], [2.973, 9.179, 6.609], [0.221, 2.584, 10.186], [1.333, 9.26, 6.566], [5.412, 1.902, 7.783], [3.684, 4.304, 12.054], [9.041, 8.372, 6.134], [9.405, 2.492, 20.106], [1.845, 1.586, 6.465], [8.322, 7.499, 12.146], [5.596, 4.886, 7.509], [5.032, 4.353, 11.142], [6.307, 9.858, 9.511], [3.397, 1.702, 6.055], [8.305, 10.086, 12.037], [3.217, 5.222, 8.248], [0.969, 8.95, 8.123], [6.674, 5.241, 5.248], [6.564, 7.68, 23.326], [5.63, 9.115, 13.304], [0.02, 5.941, 23.699], [6.809, 9.377, 19.717], [2.564, 9.882, 17.016], [1.542, 10.009, 18.993], [2.462, 9.437, 23.746], [5.267, 9.429, 23.695], [2.78, 4.182, 21.922], [0.061, 4.193, 21.736], [9.846, 8.259, 17.784], [6.693, 2.482, 19.762], [2.462, 5.932, 23.74], [8.036, 0.683, 21.935], [6.562, 0.68, 23.322], [7.708, 9.434, 23.752], [0.157, 0.751, 19.673], [0.067, 0.684, 21.739], [6.652, 5.909, 20.179], [0.012, 2.445, 23.69], [2.786, 0.682, 21.931], [7.486, 7.34, 18.365], [5.317, 7.674, 21.737], [8.039, 7.687, 21.941], [5.816, 0.641, 16.293], [4.558, 3.89, 17.958], [1.567, 9.594, 15.4], [5.31, 4.179, 21.729], [2.456, 2.436, 23.741], [7.147, 4.628, 18.115], [8.213, 2.394, 18.411], [9.568, 9.467, 20.049], [5.509, 0.555, 19.656], [0.069, 7.698, 21.746], [7.054, 9.404, 16.218], [8.033, 4.188, 21.929], [3.9, 5.931, 22.212], [7.703, 2.434, 23.741], [9.151, 5.937, 22.225], [1.312, 4.186, 23.319], [0.356, 4.242, 19.406], [5.316, 0.676, 21.734], [9.195, 5.619, 19.764], [5.265, 5.925, 23.691], [5.57, 7.744, 19.623], [9.366, 0.721, 18.091], [8.207, 9.344, 18.159], [5.732, 4.137, 16.23], [5.261, 2.432, 23.688], [9.847, 8.372, 14.627], [4.302, 9.409, 20.087], [1.318, 7.687, 23.329], [1.313, 0.686, 23.324], [4.146, 5.875, 19.974], [3.902, 9.433, 22.218], [7.708, 5.93, 23.75], [9.146, 2.437, 22.216], [9.798, 3.62, 17.796], [0.018, 9.445, 23.71], [3.897, 2.433, 22.211], [4.173, 2.431, 20.106], [1.233, 6.092, 19.352], [6.858, 0.634, 18.062], [3.01, 2.468, 18.379], [4.844, 7.534, 17.806], [6.558, 4.181, 23.317], [0.645, 8.062, 19.161], [9.155, 9.437, 22.23], [2.787, 7.685, 21.934], [5.556, 4.174, 19.722], [2.142, 7.987, 17.703], [1.905, 4.105, 17.784], [2.023, 1.444, 12.881], [2.143, 3.89, 14.577], [1.968, 5.422, 13.096], [1.746, 7.335, 13.962], [4.866, 2.448, 15.53], [7.206, 4.003, 14.681], [4.333, 0.852, 17.964], [7.926, 8.917, 14.044], [7.016, 6.92, 14.532], [3.64, 2.532, 13.551], [5.337, 7.777, 15.578], [1.446, 2.42, 19.671], [7.312, 1.541, 12.115], [0.788, 3.037, 16.04], [4.607, 5.654, 15.83], [7.276, 1.232, 14.385], [3.126, 6.052, 17.97], [1.956, 1.417, 16.984], [7.803, 5.543, 13.069], [4.338, 9.816, 15.945]]}, "structure_after_r2SCAN": {"cell_angstrom": [10.5, 10.5, 29.0], "elements": "O Si O O O O O O Si Si O O O Si O O O Si O O Si O O O Si Si O Si Si Si Si O O O O O O Si Si O Si O Si O O O O O Si Si O O O Si O O O Si O O Si O Si O O Si Si O O O O O Hf O O O Hf O O O O O O O O O Hf O Hf O O O O O O O Hf O O O O O Hf O Hf O O O Hf O Hf Hf Hf O O O Hf O Hf Hf O O O Hf Hf O Hf O Hf O O Hf O O O Hf O Hf Hf Hf O Hf O O O O Tb O O O O Tb O Tb Tb O Y Y O O Tb O Tb O", "tags": "11000011000111110101000110110001100010001001010111000100100101010110100021211122221122221212212211122111121222221212111121122122212211111212211111111111111111111111", "positions_angstrom": [[0.078, 4.641, 12.145], [0.747, 1.221, 9.382], [7.84, 9.416, 5.716], [8.157, 5.403, 7.505], [1.144, 0.239, 5.963], [3.814, 4.537, 5.703], [7.503, 8.778, 9.868], [9.736, 2.297, 14.752], [5.002, 1.686, 6.238], [2.759, 5.348, 6.666], [5.724, 2.92, 5.492], [7.49, 2.326, 16.373], [6.798, 0.912, 9.766], [8.181, 2.368, 14.885], [8.681, 2.97, 11.784], [5.208, 0.878, 12.439], [7.448, 3.324, 9.014], [9.932, 3.658, 11.038], [1.737, 1.59, 8.085], [3.27, 9.566, 12.142], [8.158, 5.497, 5.878], [0.932, 2.723, 5.765], [3.029, 6.828, 6.084], [9.317, 4.769, 9.946], [8.588, 8.6, 11.061], [9.995, 9.21, 8.768], [9.976, 8.547, 10.226], [1.902, -0.053, 12.057], [6.322, 9.556, 6.282], [4.019, 7.942, 6.7], [8.679, 4.283, 8.555], [6.258, 4.352, 12.136], [5.15, 5.61, 10.087], [1.177, 5.092, 6.565], [6.14, 9.698, 7.9], [0.122, 8.522, 5.72], [0.837, 9.444, 12.757], [4.744, 5.787, 8.562], [5.435, 4.437, 5.947], [9.903, 0.354, 8.818], [4.863, 9.781, 12.149], [5.652, 0.36, 5.622], [0.051, 3.935, 6.342], [5.17, 9.555, 10.523], [9.838, 3.474, 7.737], [5.17, 2.961, 10.174], [8.956, 8.503, 7.756], [1.504, 0.297, 10.485], [1.109, 8.462, 14.079], [6.197, 2.318, 9.111], [4.578, 7.365, 8.136], [5.369, 8.294, 5.868], [9.338, 4.465, 5.389], [8.088, 5.726, 18.742], [8.583, 6.984, 5.478], [2.973, 9.179, 6.609], [0.307, 2.58, 10.182], [1.333, 9.26, 6.566], [5.412, 1.902, 7.783], [3.665, 4.228, 11.916], [9.041, 8.372, 6.134], [9.714, 2.306, 19.831], [1.845, 1.586, 6.465], [8.394, 7.326, 11.988], [5.596, 4.886, 7.509], [5.065, 4.323, 11.101], [6.349, 9.807, 9.484], [3.397, 1.702, 6.055], [8.414, 9.914, 12.013], [3.217, 5.222, 8.248], [0.969, 8.95, 8.123], [6.674, 5.241, 5.248], [6.879, 7.499, 23.039], [5.708, 8.852, 13.161], [0.336, 5.761, 23.412], [7.1, 9.195, 19.467], [2.835, 9.716, 16.784], [1.846, 9.824, 18.739], [2.778, 9.257, 23.459], [5.582, 9.248, 23.408], [3.096, 4.001, 21.635], [0.377, 4.012, 21.449], [10.134, 8.087, 17.498], [6.988, 2.308, 19.495], [2.778, 5.751, 23.453], [8.352, 0.502, 21.648], [6.878, 0.5, 23.035], [8.024, 9.253, 23.465], [0.467, 0.575, 19.394], [0.383, 0.504, 21.452], [6.962, 5.736, 19.929], [0.328, 2.264, 23.403], [3.102, 0.502, 21.644], [7.784, 7.176, 18.117], [5.633, 7.494, 21.45], [8.355, 7.506, 21.654], [6.078, 0.449, 16.049], [4.836, 3.744, 17.691], [1.707, 9.435, 15.249], [5.625, 3.998, 21.443], [2.772, 2.256, 23.454], [7.421, 4.481, 17.844], [8.502, 2.202, 18.164], [9.864, 9.289, 19.762], [5.808, 0.371, 19.383], [0.385, 7.518, 21.459], [7.301, 9.215, 15.996], [8.349, 4.008, 21.642], [4.216, 5.751, 21.926], [8.019, 2.253, 23.454], [9.467, 5.756, 21.938], [1.628, 4.005, 23.032], [0.652, 4.061, 19.131], [5.631, 0.495, 21.448], [9.487, 5.432, 19.488], [5.581, 5.744, 23.404], [5.857, 7.556, 19.332], [9.676, 0.55, 17.811], [8.497, 9.166, 17.925], [5.98, 4.006, 15.969], [5.577, 2.252, 23.401], [10.153, 7.881, 14.429], [4.597, 9.224, 19.792], [1.634, 7.506, 23.042], [1.629, 0.505, 23.037], [4.453, 5.704, 19.69], [4.218, 9.252, 21.931], [8.024, 5.75, 23.463], [9.462, 2.257, 21.929], [10.061, 3.445, 17.532], [0.334, 9.264, 23.423], [4.212, 2.252, 21.924], [4.472, 2.266, 19.825], [1.517, 5.916, 19.074], [7.166, 0.442, 17.808], [3.313, 2.304, 18.11], [5.135, 7.337, 17.512], [6.874, 4.001, 23.031], [0.928, 7.882, 18.872], [9.471, 9.257, 21.943], [3.103, 7.504, 21.647], [5.863, 4.011, 19.441], [2.424, 7.81, 17.43], [2.167, 3.909, 17.534], [2.119, 1.313, 12.867], [2.266, 3.802, 14.414], [1.986, 5.313, 12.949], [2.16, 7.254, 13.786], [5.093, 2.324, 15.302], [7.506, 3.802, 14.475], [4.633, 0.685, 17.706], [8.234, 8.631, 13.985], [7.27, 6.686, 14.408], [3.786, 2.457, 13.424], [5.467, 7.576, 15.232], [1.746, 2.229, 19.398], [7.375, 1.304, 12.066], [0.988, 2.804, 15.837], [4.775, 5.444, 15.531], [7.43, 1.027, 14.277], [3.399, 5.855, 17.683], [2.244, 1.24, 16.734], [8.052, 5.32, 12.868], [4.57, 9.663, 15.687]]}, "notes_on_the_results": {"known_limit": "Where our DFT code holds a lanthanide's 4f shell in the core, it uses pslibrary's PAW files with an added f projector. That projector was set by agreement with VASP, so a repeat in VASP isn't wholly independent. "}, "run_times": ["melt and quench of 2 cells with the learned potential PET-MAD, 64 runs (164 atoms): 2,499 to 4,549 s each on 4 vCPUs (AMD EPYC, Intel Xeon).", "r²SCAN relaxation in our DFT code, 127 runs (164 atoms): 147 to 1,082 s each on 16 vCPUs (AMD EPYC, Intel Xeon).", "HSE06 single point in our DFT code, 4 runs (164 atoms): 562 to 1,181 s each on 16 vCPUs (AMD EPYC, Intel Xeon)."]}